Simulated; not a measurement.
{"formula": "CdSnAs2", "space_group": "I-42d", "property": "point defect", "of": {"defect": "Sn on Cd's site"}, "method": {"name": "r²SCAN+rVV10 supercell at one k-point, searched from several starting structures in PBEsol, corrected for its size, and set against HSE06's band edges, with the energies of the states that are stable or nearly so from a larger supercell of 96 atoms", "program": "VASP 6.6.1, with our DFT code for the band edges and the permittivity, and pydefect 0.10.1 for the correction", "known_error": "This sort of defect wasn't checked systematically, but donors' levels deeper than 0.1 eV were 0.4 eV from measured ones on average, and anion vacancies' 0.6 eV; formation energies were 0.5 eV off for Schottky and Frenkel pairs, nearly all in halides, and a like calculation of neutral oxygen vacancies was 0.8 eV off; those tests had no larger supercell and no host whose gap r²SCAN closes."}, "notes": ["Charges from +2 to 0 were calculated, in a supercell of 48 atoms whose images lie 11.4 Å apart. There, at one mean-value k-point, away from Γ, VASP relaxed eight defect structures with PBEsol, and then, with r²SCAN+rVV10, the best at each charge that the defect held. A relaxation stops, often at its first step in the second functional, once it is predicted to gain under 4 meV more in the first or 8 meV in the second, and that gain is counted. One that runs out of steps may have up to 50 meV left. The size correction (after Kumagai and Oba) uses a static permittivity of 15.5 to 17.0 by axis, from our DFT code's perturbation theory with r²SCAN. That functional gives this crystal next to no gap, so the permittivity is a rough one, from a coarse k-mesh that avoids the points of high symmetry.", "The values leave out spin–orbit coupling."], "caution": "Some of these results are doubtful; see the notes after them.", "structure": {"cell": {"a": 6.116, "c": 11.964}, "sites": [["Cd", "4a", 0, 0, 0], ["Sn", "4b", 0, 0, 0.5], ["As", "8d", 0.2541, 0.25, 0.125]], "relaxed_in": "r²SCAN+rVV10", "starting_structure": "a calculated one from the Materials Project"}, "values": {"host_band_gap_eV": 0.27, "stable_charges": [2, 1, 0], "further_charges_may_be_stable": true, "transition_levels": [{"charges": "+2/+1", "above_valence_band_eV": 0.26, "below_conduction_band_eV": 0.01, "kind": "shallow donor"}, {"charges": "+1/0", "above_valence_band_eV": 0.27, "below_conduction_band_eV": 0.0, "kind": "shallow donor"}], "formation_energy_with_fermi_level_at_valence_band_top_eV": {"+2": -0.29, "+1": -0.03, "0": 0.24}, "formation_energy_with_fermi_level_in_mid_gap_eV": -0.01, "growth_for_these_energies": {"favours_the_defect": "most", "chemical_potentials_from_elements_at_0_K_eV": {"Sn": -0.07, "Cd": -0.44}, "in_equilibrium_with": ["solid SnAs from the Materials Project"]}, "opposite_growth": {"chemical_potentials_from_elements_at_0_K_eV": {"Sn": -0.31, "Cd": -0.17}, "in_equilibrium_with": ["solid CdAs from the Materials Project"], "adds_to_formation_energy_eV": 0.51}}, "ground_state": {"method": "r²SCAN+rVV10", "program": "our DFT code", "energy_above_hull_meV_per_atom": 0, "magnetic_order": "none"}, "notes_on_the_results": {"notes": ["Aligned by the mean electrostatic potential, HSE06's valence-band top lies 0.14 eV below r²SCAN+rVV10's, and its conduction-band bottom 0.11 eV above r²SCAN+rVV10's, whose gap is 0.02 eV with the supercell's settings. Since its bands meet or nearly do, r²SCAN+rVV10's edges needn't be the same states as HSE06's, so whatever rests on them is rough. Unless it is said below, a deep level stays put while those edges move, so its depth changes by that edge's shift.", "With r²SCAN+rVV10, VASP also relaxed the states that are stable or nearly so in a larger supercell, of 96 atoms whose images lie 14.3 Å apart, and corrected them likewise. That changed their energies by −0.01 eV at +2. The results include those changes, while the structures and any other state's energy are the first cell's. Counting from the valence-band top, the first cell alone gave (+2/+1) shallow, about 0.011 eV from the conduction-band bottom by a hydrogen-like model; (+1/0) shallow, under 0.01 eV from the conduction-band bottom by a hydrogen-like model.", "The level (+2/+1) is shallow: no deeper state of its electron was found by a search that began in PBEsol, and a hydrogen-like model with a calculated band mass of 0.051 free-electron masses binds it by roughly 0.011 eV. The level (+1/0) is shallow: no deeper state of its electron was found by a search that began in PBEsol, and a hydrogen-like model with a calculated band mass of 0.051 free-electron masses binds it by under 0.01 eV.", "At a charge of +2, it has 4 As at 2.67 Å, where Cd had 4 As at 2.64 Å.", "No run was made at a negative charge, since the search stops where PBEsol shows no level of the defect's own for more electrons, so such a state isn't ruled out.", "With the Fermi level less than 0.14 eV above the valence-band top its energy is below zero, so it would form until it had pushed the Fermi level back.", "With so narrow a gap in r²SCAN the bands are far from parabolic, so the band mass is rough, and so is a shallow level's depth. Only the nearest neighbours are listed, so longer bonds may be left out.", "The remaining notes are on the crystal's structure and ground state.", "The ground state's bands, in r²SCAN+rVV10, touch or overlap only slightly, and that functional can close a real gap."]}, "run_times": {"this_property": ["Our DFT code, r²SCAN single point, 2 runs (8 atoms): 5 s (75 k-points) and 12 s (432 k-points) on 4 vCPUs (AMD EPYC).", "Our DFT code, r²SCAN single point with band energies, 2 runs (8 atoms, 200 k-points): 11 s (bands at 112 k-points) and 23 s (bands at 301 k-points) on 16 vCPUs (Intel Xeon).", "Our DFT code, r²SCAN single point with band energies, 3 runs (8 atoms): from 7 s (75 k-points, bands at 4 k-points) to 15 s (200 k-points, bands at 15 k-points) on 4 vCPUs (AMD EPYC), summing to 31 s.", "Our DFT code, HSE06 single point (8 atoms, 75 k-points): 20 s on 16 vCPUs (AMD EPYC).", "Our DFT code, HSE06 single point with band energies, 3 runs (8 atoms, 75 k-points, bands at 3 k-points): 41 to 86 s each on 16 vCPUs, summing to 3.5 min.", "Our DFT code, r²SCAN DFPT permittivity and Born charges with their ground state (8 atoms, 32 k-points): 4.8 min on 4 vCPUs (AMD EPYC).", "Our DFT code, r²SCAN DFPT Γ-point phonons with their ground state (8 atoms, 32 k-points): 13 min on 4 vCPUs (AMD EPYC).", "pydefect, finite-size charge corrections, 8 runs: 2 to 3 s each on 4 vCPUs, summing to 17 s.", "Its runs, timed or not, include those on the perfect crystal, and any on an element, but not those behind its hull of competing phases."]}}